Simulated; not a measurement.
{"formula": "Hf4InAlC2", "space_group": "P-6m2", "property": "orbital make-up of the electronic states", "method": {"name": "r²SCAN, with Löwdin's projections of the states", "program": "our DFT code", "known_error": "In our tests on 61 crystals, our DFT code and VASP agreed within 0.05 eV on a centre and 1 point on a share nine times in ten, but another choice of orbitals often changes a share by 10 to 60% of itself, and typically moves a centre by 0.1 eV, or by 0.3 for an early metal's d and 0.7 for a metal's p."}, "notes": ["Our DFT code projects the states on free atoms' orbitals, made orthogonal by Löwdin's method, and our own script averages over energy, so counts and shares are approximate.", "A shell's centre is the mean energy of the middle 80% of its filled states, over all its element's atoms, and its marks are the means around their 10% and 90% points. Its count includes its share of the bonds, so a formally empty shell has one too.", "Energies are from the Fermi level, and states are counted down to −17 eV. A shell may have gaps between its marks, so its centre is a mean and needn't be a level. Weight in a distant band can pull a mark far out, and the centre too.", "Densities of states are of both spins, and are converged to about 5%, except beside narrow peaks and in dips. Those at the Fermi level are averaged over about 0.1 eV, so beside a steep edge they take in its tail.", "The rest of the states lies in shells that aren't named, such as most elements' outer s, or in no orbital, as between the atoms. Most metals' empty p shells aren't projected on, so their neighbours' counts and shares take in part of that weight.", "These states are calculated without spin–orbit coupling, which would split Hf 5d and In 5p."], "structure": {"cell": {"a": 3.289, "c": 14.567}, "sites": [["Hf", "2g", 0, 0, 0.3401], ["Hf", "2h", "1/3", "2/3", 0.1708], ["In", "1a", 0, 0, 0], ["Al", "1d", "1/3", "2/3", 0.5], ["C", "2i", "2/3", "1/3", 0.2541]], "relaxed_in": "r²SCAN", "starting_structure": "a calculated one from the Open Quantum Materials Database"}, "values": {"filled_shells": {"Hf 5d": {"electrons_per_atom": 2.9, "centre_eV": -2.71, "lower_mark_eV": null, "upper_mark_eV": -0.6}, "In 5s": {"electrons_per_atom": 1.1, "centre_eV": -5.46, "lower_mark_eV": -8.2, "upper_mark_eV": -2.2}, "In 5p": {"electrons_per_atom": 2.3, "centre_eV": -2.63, "lower_mark_eV": null, "upper_mark_eV": -0.9}, "Al 3p": {"electrons_per_atom": 2.2, "centre_eV": -2.23, "lower_mark_eV": -5.9, "upper_mark_eV": -0.7}, "C 2p": {"electrons_per_atom": 3.3, "centre_eV": -3.55, "lower_mark_eV": -5.2, "upper_mark_eV": -2.3}}, "states_at_the_fermi_level_per_eV_per_atom": 0.25, "mean_states_per_eV_per_atom_in_ranges_from_the_fermi_level": {"−1.5 to 0 eV": 0.56, "−0.3 to 0 eV": 0.27, "0 to 0.3 eV": 0.24, "0 to 1.5 eV": 0.3}, "shares_at_the_fermi_level_percent": {"Hf 5d": 78, "Al 3p": 6, "In 5p": 5, "C 2p": 3, "In 5s": 1, "the rest": 6}, "states_at_the_fermi_level_per_eV_per_atom_of_its_element": {"Hf 5d": 0.39, "In 5s": 0.028, "In 5p": 0.11, "Al 3p": 0.12, "C 2p": 0.031}}, "ground_state": {"method": "r²SCAN", "program": "our DFT code", "energy_above_hull_meV_per_atom": 26, "magnetic_order": "none"}, "notes_on_the_results": {"notes": ["Part of Hf 5d lies far down, among the s bands, which pull its lower mark down to −7.8 eV, so that isn't given as a value.", "Part of In 5p lies far down, among the s bands, which pull its lower mark down to −6.8 eV, so that isn't given as a value.", "Within 1.5 eV of the Fermi level the density of states, per eV and atom and averaged over about 0.1 eV, is highest (0.94) at −1.45 eV. It stays above half of that from −1.88 to −0.68 eV, which reaches beyond those 1.5 eV. Within 1.5 eV of the Fermi level it is lowest (0.24) at +0.20 eV."]}, "run_times": {"this_property": ["Our DFT code, r²SCAN single point with density of states (8 atoms, 432 k-points, 2,645-point k-mesh for the density of states): 74 s on 4 vCPUs (AMD EPYC)."]}}